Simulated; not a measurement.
{"formula": "Ag4V2O7", "space_group": "Pbca", "property": "a calculation that gave no result", "of": "relaxed structure and ground state", "method": {"name": "HSE06+D3", "program": "dft", "in_general": "The crystal is relaxed with density functional theory in a plane-wave PAW code, using HSE06+D3, with spin. That is HSE06, a hybrid functional with a quarter of exact exchange at short range, with the D3(BJ) correction for dispersion forces. DFT starts from a learned potential's guess (PET-MAD or PET-OMat) where that lies near the starting structure, and from the starting structure too where the guess goes far. A few collinear magnetic orders are tried wherever a moment survives, and the relaxation keeps the starting symmetry unless such an order lowers it. All this is at 0 K, for perfectly ordered crystals, without zero-point energy, spin–orbit coupling or a Hubbard U. Here r²SCAN+rVV10 relaxes each crystal first and searches its magnetic orders. HSE06+D3 then relaxes it again on a coarser k-mesh, and its energy is corrected to the usual mesh by the change that r²SCAN+rVV10 shows between the two. That leaves an error of about 2 meV per atom in an insulator, and up to 20 in a metal. Where both functionals give a crystal no moments and a gap of over 0.15 eV, and r²SCAN+rVV10 shows that the coarser mesh displaces its structure, that is corrected in the same way. D3's coefficients go by a smooth count of each atom's neighbours, in which each is weighed by its distance against the two covalent radii. That can be far from the usual coordination number, which therefore doesn't show whether they are steady. In many salts of Tl⁺, In⁺, Ge²⁺ and Mo⁶⁺ the count falls enough, as the cell swells, for the coefficients to grow. That can give a false, swollen minimum, as in rock-salt TlCl, where Tl's six bonds count as fewer than three. Its volume comes out 19% above r²SCAN+rVV10's. A ground state's report says so where that may have happened."}, "notes": ["Its times may leave out other runs that it had begun."], "structure": {"relaxed_in": null, "starting_structure": "a measured one from the Crystallography Open Database", "before_relaxation": {"space_group": "Pbca", "cell": {"a": 10.89, "b": 13.925, "c": 18.82}, "sites": [["Ag", "8c", 0.0009, 0.1409, 0.0898], ["Ag", "8c", 0.0018, 0.6235, 0.9165], ["Ag", "8c", 0.0091, 0.1146, 0.4176], ["Ag", "8c", 0.009, 0.1303, 0.9141], ["Ag", "8c", 0.2228, 0.1011, 0.6733], ["Ag", "8c", 0.2485, 0.1221, 0.3294], ["Ag", "8c", 0.2493, 0.1295, 0.8355], ["Ag", "8c", 0.2488, 0.1576, 0.161], ["V", "8c", 0.0142, 0.7493, 0.743], ["V", "8c", 0.0174, 0.0166, 0.2421], ["V", "8c", 0.2451, 0.0032, 0.9981], ["V", "8c", 0.2446, 0.7291, 0.5012], ["O", "8c", 0.01, 0.0818, 0.7089], ["O", "8c", 0.032, 0.622, 0.2105], ["O", "8c", 0.065, 0.5067, 0.3347], ["O", "8c", 0.085, 0.74, 0.324], ["O", "8c", 0.095, 0.6945, 0.6786], ["O", "8c", 0.127, 0.6926, 0.0009], ["O", "8c", 0.132, 0.0846, 0.0049], ["O", "8c", 0.144, 0.2381, 0.7584], ["O", "8c", 0.159, 0.5031, 0.0694], ["O", "8c", 0.168, 0.232, 0.4251], ["O", "8c", 0.168, 0.6114, 0.5003], ["O", "8c", 0.172, 0.0289, 0.2271], ["O", "8c", 0.172, 0.2333, 0.5783], ["O", "8c", 0.179, 0.5078, 0.9175]]}}, "notes_on_the_results": {"notes": ["For this cell, the hybrid's levels need more than 48 GiB of memory, and no run with more gave a result here."]}, "run_times": {"this_calculation": ["The learned potential PET-OMat, first guess at the structure, which DFT may not use (208 atoms): 1.9 min on 4 vCPUs (AMD EPYC).", "r²SCAN+rVV10 single point, 3 runs (208 atoms): from 2.7 min (4 k-points, spin-polarised) to 4.3 min (18 k-points) on 16 vCPUs (AMD EPYC), summing to 10 min.", "r²SCAN+rVV10 relaxation, 3 runs (208 atoms, 4 k-points): from 2.6 min (2 steps) to 7.3 min (15 steps) on 16 vCPUs, summing to 13 min.", "The DFT code, check of an input that wasn't run, unfinished, 2 runs: 99 s to 1.8 min each on 32 vCPUs.", "Together these used 8.1 vCPU-hours."]}}